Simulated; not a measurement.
{"material": "R-3m YOF(0001) on Fm-3m CoSi₂(111)", "what": "A dielectric film's permittivity, and the inverse capacitance of its ideal interface, calculated in r²SCAN+rVV10", "check_against_measurements": "The interface capacitance from this method failed its check against measurements, so it is only an ideal, abrupt interface's and shouldn't be taken for a real device's. On six measured capacitors it did worse than guessing, being about 60 m²/F too low for two of amorphous Al₂O₃, for which sapphire stood in, and from 7 too low to 9 too high for the others. The permittivities were far better than guessing, but also missed the bars that were set beforehand: the static one through a few crystals with soft modes, and the electronic one narrowly.", "cell": {"method": "Both lattices are from r²SCAN+rVV10 in VASP, and the electrode is strained to fit the film. This is the pair's smallest fit, whose faces needn't be those that would grow. The learned potential PET-MAD, with D3's dispersion, relaxed 32 placings and chose the endings and how the two lie. r²SCAN+rVV10 in our DFT code then relaxed the stack to 0.01 eV/Å, within any symmetry that it nearly had, and with the electrode's last 3 Å held where that potential left it. The DFT runs have no spin. It wasn't searched for unstable modes, and nothing tests whether the two would react.", "film": {"bulk_lattice_lengths_A": [3.786, 3.786, 18.832], "atoms": 24, "thickness_between_outer_atoms_A": 23.7, "plane_at_the_interface_before_relaxing": "1 F"}, "electrode": {"bulk_lattice_lengths_A": [5.308, 5.308, 5.308], "atoms": 12, "thickness_between_outer_atoms_A": 10.3, "plane_at_the_interface_before_relaxing": "1 Si", "strain_in_the_plane": "+0.9% and +0.9%"}, "shortest_distance_across": "2.17 Å, from the electrode's Si to the film's F"}, "definitions": "The permittivity is along the film's normal. For a film of thickness t, 1/C per area is t/(ε ε₀) plus this one interface's inverse capacitance, and a capacitor's other interface adds its own. t counts from where the film would begin if all its atoms had the density of its middle, and each Å by which that plane is moved into the film adds 11.29/ε m²/F. A negative value only means that the film acts thinner than t. The added oxide thickness is the same quantity in Å of SiO₂. The electrode's imperfect screening is included. A small part of that, the Fermi level's rise within its bands, was worked out from its levels outside the program. Here t counts from 1.40 Å above the electrode's highest atom. Our DFT code's own output counts t from the input's dielectric_boundary, midway between the two sides, and lacks that small part, so it prints another value.", "with_relaxed_ions": {"method": "r²SCAN+rVV10, on 8×8 k-points with 0.15 eV of Gaussian smearing. A charged sheet over the film draws in 3×10¹² electrons per cm², and the values come from a straight line through the potential's change in the film. The ions relax in its field, at 0 K, with the film free along its normal and in shear but clamped in its plane. Constant forces cancel those that the first relaxation left.", "program": "Our DFT code (PAW, 500 eV)", "known_error": "The permittivity was a median of 4% from measurements at room temperature, on 39 crystals, but four of the five measured above 30 came out 18 to 110% too high. The inverse capacitance failed its check, and in trials on about 40 stacks a thicker film, a tighter relaxation or an electrode's finer k-mesh moved it by up to 0.8 m²/F, but for one that then fell into another structure.", "warnings": ["Some of these results are doubtful; see the notes after them."], "errors_from_the_lines_bend_and_any_leak_alone": {"permittivity": 0.8, "inverse_capacitance_m2_per_F": 1.0}, "static_permittivity": 11.3, "inverse_interface_capacitance_m2_per_F": -7.1, "added_oxide_thickness_A": -2.5, "notes_on_the_results": {"warnings": ["The gate stack's results may be inaccurate because the permittivity varies by 7.4% near the middle of the film. Use a thicker film of one material.", "Relaxing the ions changes the inverse capacitance by 8 m²/F. So large a step can come from a soft shift of the whole film, which depends on this cell's own bonding."]}}, "with_frozen_ions": {"method": "r²SCAN+rVV10, on 8×8 k-points with 0.15 eV of Gaussian smearing. A charged sheet over the film draws in 3×10¹² electrons per cm², and the values come from a straight line through the potential's change in the film. The ions are frozen.", "program": "Our DFT code (PAW, 500 eV)", "known_error": "The permittivity was 5% too high on average, against 36 measured crystals. This inverse capacitance wasn't compared with measurements. A k-mesh twice as fine moved it by up to 0.3 m²/F on ten electrodes. VASP repeated it within 0.5 on five of the six stacks that had a value in both codes.", "warnings": ["Some of these results are doubtful; see the notes after them."], "why_null": "The inverse capacitance's own estimated error is 1.7 m²/F.", "errors_from_the_lines_bend_and_any_leak_alone": {"permittivity": 0.1, "inverse_capacitance_m2_per_F": 2.0}, "electronic_permittivity": 3.11, "inverse_interface_capacitance_m2_per_F": null, "added_oxide_thickness_A": null, "notes_on_the_results": {"warnings": ["The gate stack's results may be inaccurate because the permittivity varies by 3.6% near the middle of the film. Use a thicker film of one material."]}}, "bulk_crystal": {"method": "The dielectric response of the film's bulk crystal in r²SCAN+rVV10, along the film's normal, at 0 K and in a fixed cell", "program": "our DFT code", "known_error": "Against measurements, the electronic value was 5% too high on average (41 crystals). The static one was a median of 5% off (43), but up to 60% too high where a mode is soft, and over three times too high in rutile.", "pressure_at_this_lattice_GPa": 0.0, "static_permittivity": 11.3, "electronic_permittivity": 3.11}, "structure": {"about": "As relaxed above. The first 24 atoms are the film's.", "cell_in_the_plane_A": [[3.786, 0.0], [-1.893, 3.279]], "symbols": "F Y O O Y F F Y O O Y F F Y O O Y F F Y O O Y F Si Co Si Si Co Si Si Co Si Si Co Si", "positions_A": "0.00 2.18 42.16; -1.89 3.28 41.09; 1.89 1.09 40.53; 0.00 0.00 38.85; 1.89 1.09 38.28; 0.00 2.18 37.24; 1.89 1.09 35.87; 0.00 2.18 34.83; 0.00 0.00 34.27; 0.00 2.18 32.56; -1.89 3.28 32.00; 1.89 1.09 30.96; 1.89 3.28 29.60; 1.89 1.09 28.55; 0.00 2.18 28.00; 1.89 1.09 26.28; 0.00 2.18 25.73; 0.00 0.00 24.68; 0.00 2.18 23.32; 1.89 3.28 22.27; 1.89 1.09 21.72; 1.89 3.28 20.02; 1.89 1.09 19.46; 0.00 2.18 18.49; 1.89 3.28 6.00; 1.89 1.09 6.61; 0.00 2.18 7.36; 1.89 1.09 8.90; 0.00 2.18 9.65; 1.89 3.28 10.34; 0.00 2.18 11.96; 1.89 3.28 12.64; 1.89 1.09 13.40; 1.89 3.28 14.95; 1.89 1.09 15.68; 0.00 2.18 16.33"}, "run_times": ["structure search with the learned potential PET-MAD and D3 (36 atoms): 78 s on 16 vCPUs (AMD EPYC).", "r²SCAN+rVV10 relaxation of the stack in our DFT code (36 atoms): 58 s on 16 vCPUs (AMD EPYC).", "r²SCAN+rVV10 gating of the stack with frozen ions in our DFT code (36 atoms): 62 s on 16 vCPUs (AMD EPYC).", "r²SCAN+rVV10 gating of the stack with relaxed ions in our DFT code (36 atoms): 200 s on 16 vCPUs (AMD EPYC).", "r²SCAN+rVV10 dielectric response of the bulk crystal in our DFT code (6 atoms): 47 s on 16 vCPUs (AMD EPYC)."]}